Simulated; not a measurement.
{"formula": "C10H10N2S6", "space_group": "P-1", "property": "orbital make-up of the electronic states", "method": {"name": "r²SCAN+rVV10, with Löwdin's projections of the states", "program": "our DFT code", "known_error": "In our tests on 61 crystals, our DFT code and VASP agreed within 0.05 eV on a centre and 1 point on a share nine times in ten, but another choice of orbitals often changes a share by 10 to 60% of itself, and typically moves a centre by 0.1 eV, or by 0.3 for an early metal's d and 0.7 for a metal's p."}, "notes": ["Our DFT code projects the states on free atoms' orbitals, made orthogonal by Löwdin's method, and our own script averages over energy, so counts and shares are approximate.", "A shell's centre is the mean energy of the middle 80% of its filled states, over all its element's atoms, and its marks are the means around their 10% and 90% points. Its count includes its share of the bonds, so a formally empty shell has one too.", "Energies are from the valence-band top, and states are counted down to −12 eV. A shell may have gaps between its marks, so its centre is a mean and needn't be a level. Weight in a distant band can pull a mark far out, and the centre too.", "The shares of the highest filled and the lowest empty state are means over any states that are degenerate with them. Those within 0.3 eV can differ, since a flatter band nearby can outweigh that state.", "The rest of the states lies in shells that aren't named, such as most elements' outer s, or in no orbital, as between the atoms."], "caution": "Some of these results are doubtful; see the notes after them.", "values": {"filled_shells": {"C 2p": {"electrons_per_atom": 2.7, "centre_eV": -5.53, "lower_mark_eV": -10.0, "upper_mark_eV": -2.8}, "H 1s": {"electrons_per_atom": 0.7, "centre_eV": -5.41, "lower_mark_eV": -10.7, "upper_mark_eV": -3.3}, "N 2p": {"electrons_per_atom": 3.2, "centre_eV": -6.86, "lower_mark_eV": -11.3, "upper_mark_eV": -1.4}, "S 3p": {"electrons_per_atom": 4.0, "centre_eV": -2.56, "lower_mark_eV": -6.4, "upper_mark_eV": -0.4}}, "shares_within_0.3_eV_of_the_valence_band_top_percent": {"S 3p": 87, "C 2p": 7, "N 2p": 3, "the rest": 3}, "shares_within_0.3_eV_of_the_conduction_band_bottom_percent": {"S 3p": 56, "C 2p": 39, "N 2p": 2, "the rest": 2}, "shares_of_the_highest_filled_state_percent": {"S 3p": 81, "C 2p": 18, "N 2p": 1, "the rest": 1}, "shares_of_the_lowest_empty_state_percent": {"S 3p": 56, "C 2p": 40, "N 2p": 1, "the rest": 2}}, "structure": {"cell": {"a": 7.377, "b": 8.021, "c": 12.439, "alpha": 108.99, "beta": 102.48, "gamma": 90.94}, "sites": [["C", "2i", 0.0056, 0.0082, 0.0575], ["C", "2i", 0.0489, 0.095, 0.2746], ["C", "2i", 0.05, 0.1327, 0.904], ["C", "2i", 0.0589, 0.1972, 0.7217], ["C", "2i", 0.1065, 0.6972, 0.2969], ["C", "2i", 0.3332, 0.6, 0.6561], ["C", "2i", 0.4148, 0.791, 0.8655], ["C", "2i", 0.4398, 0.9206, 0.7265], ["C", "2i", 0.4835, 0.9708, 0.9399], ["C", "2i", 0.4977, 0.4905, 0.6425], ["H", "2i", 0.0819, 0.6155, 0.3485], ["H", "2i", 0.0849, 0.114, 0.6388], ["H", "2i", 0.1273, 0.6099, 0.2135], ["H", "2i", 0.1848, 0.2831, 0.7747], ["H", "2i", 0.2333, 0.7852, 0.3447], ["H", "2i", 0.2253, 0.5353, 0.6806], ["H", "2i", 0.2721, 0.6284, 0.5768], ["H", "2i", 0.3965, 0.4428, 0.3827], ["H", "2i", 0.4517, 0.3619, 0.5747], ["H", "2i", 0.4399, 0.5316, 0.276], ["N", "2i", 0.0234, 0.077, 0.7838], ["N", "2i", 0.3918, 0.772, 0.7493], ["S", "2i", 0.0881, 0.2003, 0.1767], ["S", "2i", 0.097, 0.1997, 0.4163], ["S", "2i", 0.1366, 0.3337, 0.9919], ["S", "2i", 0.3682, 0.629, 0.9131], ["S", "2i", 0.4274, 0.9406, 0.5984], ["S", "2i", 0.4815, 0.899, 0.1432]], "relaxed_in": "r²SCAN+rVV10", "starting_structure": "a measured one from the Crystallography Open Database"}, "ground_state": {"method": "r²SCAN+rVV10", "program": "our DFT code", "energy_above_hull_meV_per_atom": 194, "magnetic_order": "none"}, "notes_on_the_results": {"notes": ["What a shell has below the lowest energy that is counted, as in the 2s bands of N, O and F, is left out, so its count can be short. That limit may run through a band here, so the marks and centres of H 1s and N 2p may depend on it.", "The remaining notes are on the crystal's structure and ground state.", "In our tests on crystals of molecules, so narrow a gap in r²SCAN+rVV10 was typically 25 to 40% narrower than HSE06's, which may itself be too narrow."]}, "run_times": {"this_property": ["Our DFT code, r²SCAN+rVV10 single point with density of states (56 atoms, 48 k-points, 320-point k-mesh for the density of states): 3.7 min on 16 vCPUs (Intel Xeon)."]}}